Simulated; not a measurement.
{"formula": "TiTaFeRu", "space_group": "P4mm", "property": "magnetic moments under pressure", "method": {"name": "r²SCAN, from cells of slightly less and more volume with the shape and atoms relaxed, at 0 K", "program": "dft", "known_error": "In our tests of r²SCAN on three strongly magnetic metals, the net moment's fall with pressure was within 12% of the measured one in two of them, but three times too small in YFe₂, and in 29 crystals whose d ln m/d ln V was 1 or more, another meta-GGA found no magnetic order in half, and typically differed by a factor of two in the rest."}, "notes": ["The values leave out spin–orbit coupling.", "The remaining notes are on the crystal's structure and ground state.", "r²SCAN puts the magnetic metals Cr, Fe and Co too low in energy beside many of their compounds, so one that has been made can seem unstable, most of all where that element is among its competing phases.", "r²SCAN can give a metal moments that are too large, or that the real one lacks, and can choose the wrong order."], "structure": {"cell": {"a": 3.072, "c": 6.134}, "sites": [["Ti", "1a", 0, 0, 0], ["Ta", "1a", 0, 0, 0.4835], ["Fe", "1b", 0.5, 0.5, 0.2397], ["Ru", "1b", 0.5, 0.5, 0.7462]], "relaxed_in": "r²SCAN", "starting_structure": "a calculated one from the Alexandria database"}, "values": {"log_moment_slope_with_log_volume": 3.06, "hydrostatic_bulk_modulus_GPa": 209}, "ground_state": {"method": "r²SCAN", "program": "dft", "energy_above_hull_meV_per_atom": 65, "magnetic_order": "ferromagnetic"}, "notes_on_the_results": {"notes": ["With 2% less and more volume (steps of 0.02 in ln V), and the shape and atoms relaxed, in the same magnetic order, the pressure changes by +4.38 and −3.99 GPa, which is a bulk modulus of 209 GPa. Each 1% of volume changes a by 0.31% and c by 0.38%.", "The integral of the spin density's size, which is 0.64 μB per atom, changes by −5.93% when squeezed and by +6.32% when stretched, so d ln m/d ln V is 3.06. The net moment changes by −0.019 and +0.018 μB per formula unit."]}, "run_times": {"this_property": ["r²SCAN relaxation in a fixed cell, 5 runs (4 atoms, 3,584 k-points, spin-polarised): from 28 s (2 steps) to 60 s (3 steps) on 16 vCPUs (Intel Xeon), summing to 3.7 min."]}}